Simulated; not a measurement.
{"formula": "Zr6Ru7Al16", "space_group": "Fm-3m", "property": "magnetic moments under pressure", "method": {"name": "r²SCAN, from cells of slightly less and more volume with the shape and atoms relaxed, at 0 K", "program": "dft", "known_error": "In our tests of r²SCAN on three strongly magnetic metals, the net moment's fall with pressure was within 12% of the measured one in two of them, but three times too small in YFe₂, and in 29 crystals whose d ln m/d ln V was 1 or more, another meta-GGA found no magnetic order in half, and typically differed by a factor of two in the rest."}, "caution": "The crystal's structure or ground state is in some doubt; see the notes after the results.", "values": {"log_moment_slope_with_log_volume": 0.53, "hydrostatic_bulk_modulus_GPa": 157}, "structure": {"cell": {"a": 12.293}, "sites": [["Zr", "24e", 0.2943, 0, 0], ["Ru", "4a", 0, 0, 0], ["Ru", "24d", 0, 0.25, 0.25], ["Al", "32f", 0.1194, 0.1194, 0.1194], ["Al", "32f", 0.3353, 0.3353, 0.3353]], "relaxed_in": "r²SCAN", "starting_structure": "a calculated one from the Materials Project"}, "ground_state": {"method": "r²SCAN", "program": "dft", "energy_above_hull_meV_per_atom": 23, "magnetic_order": "antiferromagnetic"}, "notes_on_the_results": {"notes": ["With 2% less and more volume (steps of 0.02 in ln V), and the shape and atoms relaxed, in the same magnetic order, the pressure changes by +3.27 and −3.01 GPa, which is a bulk modulus of 157 GPa.", "The integral of the spin density's size, which is 0.09 μB per atom, changes by −1.09% when squeezed and by +1.01% when stretched, so d ln m/d ln V is 0.53.", "The remaining notes are on the crystal's structure and ground state.", "Only some starts reach its moments, and DFT often gives such a metal moments that the real one lacks, so this one's may not be real.", "In its magnetic order, a distortion strains the crystal by up to 0.4% and shifts atoms by up to 0.03 Å, which is averaged out in the structure that is given."]}, "run_times": {"this_property": ["r²SCAN relaxation in a fixed cell, 5 runs (58 atoms, 96 k-points, spin-polarised): from 1.7 min (2 steps) to 3.6 min (4 steps) on 16 vCPUs (AMD EPYC), summing to 12 min."]}}